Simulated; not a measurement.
{"material": "amorphous Zr₀.₉Nb₀.₁O₁.₄₉N₀.₃₇ on SiGe", "family": "amorphous insulators on silicon, germanium and other cubic channels", "design": {"channel": "SiGe", "host": "Zr", "guest": "Nb", "share": 0.1, "nitrogen": 0.2}, "what": "one cell of amorphous Zr₀.₉Nb₀.₁O₁.₄₉N₀.₃₇", "formula": "Nb4Zr33N14O55", "method": "Quenched from the melt with the learned potential PET-MAD, which also gave the vibrations, and relaxed with its cell in r²SCAN (our DFT code). The gap with vibrations is from one snapshot, so its difference from the gap at rest is noisy. A gap is at Γ. It passes over one filled level for every 20 anions, and up to as many empty ones that are spread over fewer than ten atoms. The optical permittivity is from r²SCAN in VASP.", "check_against_measurements": {"summary": "This method failed its check, against internal photoemission from one group on 12 channels and photoemission from seven groups on silicon. Between channels, a change in the insulator's conduction edge over the channel's valence edge was 0.68 eV off (root mean square), where 0.5 was allowed and predicting no change gives 0.70. A change of insulator was 0.69 eV off for electrons, against 0.64, and 0.87 for holes, against 0.92. Without silica, both were about twice as far off as predicting no change. Against internal photoemission, the conduction edges of insulators other than silica lay 0.5 eV too low on silicon, on average, and 0.5 eV too high on germanium. Barriers for holes were 0.7 eV too high on average, and Al₂O₃'s and HfO₂'s on silicon 0.9 to 2.3 eV too high. Nine of the alloy channels weren't compared, SiGe among them. The channel's gap, which the barrier for electrons subtracts, is unchecked, as are the density, the permittivity and the bonds.", "properties": {}}, "caveats": ["By our own rule, a cell is partly crystallised if its cations' strongest Bragg peak is over half a perfect crystal's. Glassy ones have 0.15 to 0.4 of it, and some lie between.", "The hybrid's gaps of these glasses can miss those of real films by about 2 eV either way. Silica's is 9.9 eV against a measured 8.9 (Afanas'ev and Stesmans, 2000)."], "quench_ps": 14.1, "partly_crystallised": false, "density_g_cm3": 5.356, "optical_permittivity_zz": 5.314, "gap_ev": {"r2scan": 3.143, "hse06": 3.987, "dielectric_dependent_pbe0": 4.246, "dielectric_dependent_pbe0_with_vibrations": 4.073}, "cations": {"Nb": {"anions_around": 5.5, "median_bond_angstrom": 2.022}, "Zr": {"anions_around": 6.394, "median_bond_angstrom": 2.148}}, "largest_force_left_ev_angstrom": 0.033, "structure_from_learned_potential": {"lattice_angstrom": [[11.181, 0.0, 0.0], [0.0, 11.181, 0.0], [0.0, 0.0, 11.181]], "sites_fractional": [["O", 0.3107, 0.1704, 0.6661], ["O", 0.9111, 0.8465, 0.7133], ["O", 0.757, 0.5389, 0.4056], ["O", 0.5887, 0.6477, 0.2776], ["N", 0.0267, 0.232, 0.0753], ["O", 0.6045, 0.7575, 0.7396], ["Zr", 0.7538, 0.5558, 0.2205], ["Zr", 0.4009, 0.2918, 0.7707], ["Zr", 0.5374, 0.85, 0.9004], ["O", 0.9276, 0.3927, 0.4756], ["Zr", 0.6472, 0.1371, 0.5965], ["O", 0.4739, 0.3132, 0.9486], ["N", 0.0487, 0.5479, 0.2812], ["Zr", 0.8754, 0.5798, 0.9101], ["Zr", 0.9957, 0.4184, 0.1354], ["O", 0.6693, 0.5312, 0.6184], ["Zr", 0.3873, 0.0583, 0.0381], ["O", 0.7109, 0.1925, 0.4324], ["O", 0.4177, 0.8052, 0.4142], ["O", 0.3897, 0.9578, 0.2072], ["Zr", 0.8728, 0.1331, 0.0717], ["Zr", 0.3136, 0.3676, 0.0345], ["Zr", 0.8801, 0.9017, 0.8894], ["O", 0.1594, 0.7686, 0.2899], ["N", 0.2791, 0.2777, 0.3655], ["N", 0.0465, 0.3058, 0.2921], ["Zr", 0.2944, 0.5563, 0.5964], ["O", 0.1083, 0.0183, 0.6273], ["O", 0.2669, 0.5292, 0.3893], ["N", 0.7646, 0.2425, 0.9551], ["Nb", 0.3982, 0.3948, 0.3293], ["O", 0.9945, 0.4447, 0.931], ["O", 0.416, 0.4588, 0.7177], ["O", 0.6383, 0.7676, 0.4976], ["Zr", 0.1309, 0.1539, 0.2349], ["O", 0.276, 0.2094, 0.0998], ["Zr", 0.2731, 0.7213, 0.875], ["N", 0.2313, 0.3368, 0.8729], ["O", 0.9357, 0.7419, 0.931], ["Nb", 0.0176, 0.0257, 0.4855], ["N", 0.3847, 0.4854, 0.1727], ["O", 0.5053, 0.0244, 0.9145], ["O", 0.5552, 0.242, 0.6993], ["Zr", 0.2367, 0.8544, 0.1338], ["Zr", 0.103, 0.4316, 0.7765], ["Zr", 0.847, 0.509, 0.5835], ["Nb", 0.85, 0.2264, 0.7933], ["O", 0.8535, 0.7528, 0.2769], ["O", 0.8281, 0.3886, 0.2283], ["O", 0.6078, 0.9618, 0.6088], ["Zr", 0.054, 0.7231, 0.6625], ["O", 0.1849, 0.4031, 0.6024], ["Zr", 0.5868, 0.1406, 0.2975], ["Zr", 0.825, 0.9316, 0.2652], ["O", 0.3716, 0.7159, 0.1923], ["O", 0.4849, 0.1252, 0.4494], ["O", 0.8708, 0.6981, 0.5453], ["O", 0.9555, 0.0739, 0.907], ["N", 0.1767, 0.0363, 0.3936], ["O", 0.3394, 0.9603, 0.5638], ["O", 0.2397, 0.7355, 0.5738], ["O", 0.9555, 0.5715, 0.7317], ["Zr", 0.2569, 0.9745, 0.7358], ["Zr", 0.2399, 0.8547, 0.4387], ["O", 0.8475, 0.9507, 0.0866], ["O", 0.7077, 0.5588, 0.8592], ["O", 0.4706, 0.4551, 0.4665], ["O", 0.1882, 0.7039, 0.0437], ["Zr", 0.3122, 0.1384, 0.4904], ["O", 0.1693, 0.4634, 0.0918], ["Zr", 0.6286, 0.2986, 0.0633], ["Zr", 0.2212, 0.5932, 0.2097], ["N", 0.1977, 0.5971, 0.7572], ["O", 0.8498, 0.9439, 0.4653], ["O", 0.3497, 0.8726, 0.9948], ["O", 0.9587, 0.1738, 0.5074], ["O", 0.0617, 0.5876, 0.5219], ["O", 0.0269, 0.2517, 0.7798], ["Zr", 0.7688, 0.8522, 0.5984], ["O", 0.1598, 0.01, 0.1056], ["N", 0.7919, 0.102, 0.7018], ["Zr", 0.4776, 0.8297, 0.6027], ["O", 0.4613, 0.6443, 0.5994], ["Zr", 0.1052, 0.421, 0.4228], ["O", 0.5387, 0.3175, 0.2677], ["O", 0.2632, 0.0778, 0.8864], ["O", 0.5274, 0.1463, 0.1212], ["O", 0.5709, 0.7781, 0.0815], ["O", 0.7117, 0.8973, 0.8817], ["Zr", 0.5942, 0.5962, 0.4634], ["Zr", 0.8748, 0.2492, 0.3519], ["Zr", 0.5617, 0.5816, 0.7638], ["Zr", 0.5119, 0.8249, 0.2589], ["O", 0.8236, 0.3651, 0.7058], ["Nb", 0.5011, 0.6072, 0.0885], ["N", 0.3869, 0.8416, 0.7681], ["O", 0.0577, 0.8324, 0.4896], ["O", 0.7431, 0.1819, 0.199], ["N", 0.4465, 0.6289, 0.9255], ["O", 0.6439, 0.9566, 0.2866], ["O", 0.8786, 0.5656, 0.0929], ["Zr", 0.1163, 0.1815, 0.9237], ["O", 0.1454, 0.8381, 0.7921], ["Zr", 0.9909, 0.692, 0.3817], ["N", 0.9498, 0.0752, 0.2823], ["N", 0.6273, 0.4907, 0.0931]]}, "structure_after_r2scan": {"lattice_angstrom": [[11.082, -0.082, 0.166], [-0.082, 11.286, 0.138], [0.166, 0.138, 11.054]], "sites_fractional": [["O", 0.3011, 0.1737, 0.6584], ["O", 0.9331, 0.8886, 0.7053], ["O", 0.7836, 0.5717, 0.41], ["O", 0.5951, 0.6538, 0.2766], ["N", 0.0264, 0.2304, 0.0756], ["O", 0.6019, 0.7481, 0.7352], ["Zr", 0.7604, 0.5629, 0.2201], ["Zr", 0.3902, 0.2824, 0.7705], ["Zr", 0.5417, 0.8436, 0.8941], ["O", 0.919, 0.3848, 0.4774], ["Zr", 0.6438, 0.1347, 0.6069], ["O", 0.476, 0.3152, 0.9498], ["N", 0.0505, 0.5453, 0.2797], ["Zr", 0.8677, 0.5684, 0.9064], ["Zr", 0.9971, 0.4203, 0.1356], ["O", 0.664, 0.5207, 0.6132], ["Zr", 0.4054, 0.059, 0.0291], ["O", 0.7069, 0.1905, 0.4375], ["O", 0.4086, 0.8043, 0.4114], ["O", 0.3918, 0.9607, 0.199], ["Zr", 0.8704, 0.1303, 0.0719], ["Zr", 0.3156, 0.3694, 0.0379], ["Zr", 0.8991, 0.898, 0.8895], ["O", 0.1606, 0.767, 0.2945], ["N", 0.2701, 0.2852, 0.3733], ["N", 0.0447, 0.3046, 0.2905], ["Zr", 0.2884, 0.5606, 0.6034], ["O", 0.1406, 0.0057, 0.5869], ["O", 0.2648, 0.5299, 0.3946], ["N", 0.7681, 0.2384, 0.9562], ["Nb", 0.3994, 0.398, 0.3311], ["O", 0.9817, 0.4346, 0.9394], ["O", 0.4091, 0.4526, 0.7158], ["O", 0.6397, 0.7774, 0.5002], ["Zr", 0.1341, 0.1565, 0.2302], ["O", 0.282, 0.2073, 0.1031], ["Zr", 0.2669, 0.7271, 0.8784], ["N", 0.2313, 0.3324, 0.8817], ["O", 0.9499, 0.7275, 0.8784], ["Nb", 0.0007, 0.017, 0.468], ["N", 0.3849, 0.4892, 0.1747], ["O", 0.5349, 0.0146, 0.9161], ["O", 0.551, 0.2367, 0.7104], ["Zr", 0.2337, 0.8677, 0.1386], ["Zr", 0.1008, 0.4267, 0.7854], ["Zr", 0.8474, 0.5065, 0.5912], ["Nb", 0.8554, 0.2203, 0.7935], ["O", 0.856, 0.7559, 0.2691], ["O", 0.8279, 0.3982, 0.237], ["O", 0.6007, 0.9629, 0.6243], ["Zr", 0.0327, 0.7256, 0.679], ["O", 0.1714, 0.4137, 0.6069], ["Zr", 0.5862, 0.1424, 0.3005], ["Zr", 0.8161, 0.9265, 0.2739], ["O", 0.3735, 0.7195, 0.1865], ["O", 0.474, 0.1302, 0.4451], ["O", 0.8492, 0.7011, 0.6178], ["O", 0.9598, 0.0717, 0.9064], ["N", 0.1802, 0.027, 0.3646], ["O", 0.3513, 0.9583, 0.5597], ["O", 0.2202, 0.731, 0.5813], ["O", 0.9597, 0.5484, 0.7372], ["Zr", 0.2643, 0.9771, 0.7311], ["Zr", 0.2267, 0.8608, 0.4515], ["O", 0.8437, 0.9478, 0.0854], ["O", 0.7027, 0.5433, 0.8505], ["O", 0.4846, 0.4622, 0.454], ["O", 0.183, 0.717, 0.052], ["Zr", 0.2955, 0.1333, 0.4837], ["O", 0.1716, 0.472, 0.0864], ["Zr", 0.6281, 0.3037, 0.0605], ["Zr", 0.224, 0.5987, 0.2075], ["N", 0.1966, 0.596, 0.771], ["O", 0.8364, 0.9394, 0.4696], ["O", 0.3515, 0.8787, 0.9934], ["O", 0.9655, 0.1646, 0.5128], ["O", 0.0257, 0.5876, 0.5211], ["O", 0.0351, 0.2472, 0.7847], ["Zr", 0.7602, 0.8555, 0.6413], ["O", 0.1553, 0.0166, 0.0833], ["N", 0.7893, 0.1003, 0.7058], ["Zr", 0.4778, 0.8288, 0.5949], ["O", 0.4582, 0.6429, 0.596], ["Zr", 0.1009, 0.4207, 0.4236], ["O", 0.5346, 0.315, 0.2584], ["O", 0.2947, 0.0931, 0.8762], ["O", 0.5388, 0.1457, 0.1182], ["O", 0.5773, 0.778, 0.0728], ["O", 0.7334, 0.8763, 0.8469], ["Zr", 0.6045, 0.6081, 0.4647], ["Zr", 0.8732, 0.2514, 0.3588], ["Zr", 0.5544, 0.5714, 0.7603], ["Zr", 0.506, 0.8259, 0.2564], ["O", 0.8226, 0.3575, 0.7067], ["Nb", 0.5058, 0.6097, 0.0866], ["N", 0.3879, 0.8432, 0.7676], ["O", 0.0396, 0.8265, 0.4871], ["O", 0.752, 0.1881, 0.2047], ["N", 0.4453, 0.6285, 0.9258], ["O", 0.6363, 0.9593, 0.2844], ["O", 0.8859, 0.5792, 0.0889], ["Zr", 0.126, 0.1703, 0.9323], ["O", 0.1463, 0.8515, 0.8023], ["Zr", 0.9891, 0.6879, 0.3733], ["N", 0.9505, 0.0648, 0.2918], ["N", 0.6338, 0.4968, 0.093]]}, "run_times": ["r²SCAN and HSE06 on the channel's crystal in our DFT code (8 atoms): 40 s on 16 vCPUs (AMD EPYC).", "melt, quench and vibrations of the glass with PET-MAD, 6 runs (106 atoms): 1,723 to 1,831 s each on 4 vCPUs (Intel Xeon).", "r²SCAN relaxation of the glass in our DFT code, 6 runs (106 atoms): 242 to 762 s each on 16 vCPUs (AMD EPYC, Intel Xeon).", "levels of the glass in our DFT code, once with HSE06 and twice with dielectric-dependent PBE0, 6 runs (106 atoms): 214 to 506 s each on 16 vCPUs (AMD EPYC, Intel Xeon).", "melt and quench of the insulator on the channel with PET-MAD, 10 runs (220 atoms): 772 to 1,975 s each on 16 vCPUs (AMD EPYC, Intel Xeon).", "r²SCAN relaxation of the stack in our DFT code, 10 runs (220 atoms): 155 to 666 s each on 16 vCPUs (AMD EPYC, Intel Xeon)."]}